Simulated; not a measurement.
{"formula": "IrPS", "space_group": "P2_13", "property": "point defect", "of": {"defect": "Br on S's site"}, "method": {"name": "DD-RSH-CAM supercell at one k-point, with the atoms held where r²SCAN left them after a search in PBEsol, and corrected for its size", "program": "VASP 6.6.1, with our DFT code for the band gap and the permittivities, and pydefect 0.10.1 for the correction", "known_error": "Seventeen donors' levels were 0.19 eV from measured ones on average, but the six deeper than 0.1 eV were 0.4 off and the worst 1.7."}, "notes": ["Charges from +1 to −1 were calculated, in a supercell of 48 atoms whose images lie 9.8 Å apart. There, at one mean-value k-point, away from Γ, VASP relaxed eleven defect structures with PBEsol, and then, with r²SCAN, the best at each charge that the defect held. A relaxation stops, often at its first step in the second functional, once it is predicted to gain under 4 meV more in the first or 8 meV in the second, and that gain is counted. One that runs out of steps may have up to 50 meV left. The size correction (after Kumagai and Oba) uses a static permittivity of 15.6.", "This method has missed carriers that trap themselves on low-spin Co in its oxides, so it may miss one on Ir here, and a level near a band edge may in truth be deeper.", "Only the nearest neighbours are listed, so longer bonds may be left out.", "The remaining notes are on the crystal's structure and ground state.", "The gap in r²SCAN is typically 20 to 30% too narrow, by our tests."], "caution": "Some of these results are doubtful; see the notes after them.", "structure": {"cell": {"a": 5.667}, "sites": [["Ir", "4a", 0.2562, 0.2562, 0.2562], ["P", "4a", 0.8616, 0.8616, 0.8616], ["S", "4a", 0.64, 0.64, 0.64]], "relaxed_in": "r²SCAN", "starting_structure": "a calculated one from the Materials Project"}, "values": {"host_band_gap_eV": 2.52, "stable_charges": [1, 0, -1], "transition_levels": [{"charges": "+1/0", "above_valence_band_eV": 2.2, "below_conduction_band_eV": 0.32}, {"charges": "0/-1", "above_valence_band_eV": 2.52, "below_conduction_band_eV": 0.01}]}, "ground_state": {"method": "r²SCAN", "program": "our DFT code", "energy_above_hull_meV_per_atom": 14, "magnetic_order": "none"}, "notes_on_the_results": {"notes": ["VASP then ran DD-RSH-CAM on three of the defect's structures and on the perfect cell, with the atoms held. Those are the states that were stable in r²SCAN or might become so, and the hybrid hasn't tested any other charge. The valence-band top is the perfect cell's highest level, moved by r²SCAN's step from its k-point to the true top, and the gap of 2.5 eV is DD-RSH-CAM's by our DFT code. These values leave out spin–orbit coupling, which narrows the ground state's gap by 0.06 eV. DD-RSH-CAM's share of exact exchange falls from 100% at short range to 8% at long range, which is the inverse of the crystal's electronic permittivity, and is half way between at 0.3 Å. Where a band edge is made of d levels whose shell isn't full, DD-RSH-CAM's gap can be far too wide: by 1 to 3 eV in the monoxides from MnO to NiO (Liu et al., 2020, J. Phys.: Condens. Matter 32, 015502). In our tests it is 0.7 eV too wide in TiO₂, whose shell is empty, and in LiCoO₂, whose cobalt has no moment, it is 6.5 eV where HSE06 gives 4.2.", "As the Fermi level rises through the gap, the defect's charge goes from +1 to 0, then −1. (+1/0) lies 2.20 eV above the valence-band top and 0.32 eV below the conduction-band bottom. (0/−1) lies 2.52 eV above the valence-band top and 0.01 eV below the conduction-band bottom.", "Counting from the valence-band top, the study from r²SCAN's energies, in HSE06's gap of 2.7 eV, has (+1/0) at 2.26 eV; (0/−1) at 2.64 eV. That puts (+1/0) 0.45 eV and (0/−1) 0.08 eV below HSE06's conduction-band bottom. Not all of that study's levels are settled.", "At a charge of +1, it has 1 P at 2.37 Å and 3 Ir at 2.48 Å, where S had 1 P at 2.18 Å and 3 Ir at 2.41 Å. At a charge of 0, with one unpaired electron and 42% of the atoms' spin on one P, it has 3 Ir at 2.48 Å and 1 P at 2.58 Å, where S had 1 P at 2.18 Å and 3 Ir at 2.41 Å. At a charge of −1, it has 3 Ir at 2.48 Å and 1 P at 2.71 Å, where S had 1 P at 2.18 Å and 3 Ir at 2.41 Å.", "The level (0/−1) lies so near the conduction-band bottom that the charge −1 may not be stable.", "The remaining notes are on the crystal's structure and ground state.", "The crystal lies 14 meV per atom above another structure of this formula, one built by analogy with a form of IrSbS, in space group Pca2_1."]}, "run_times": {"this_property": ["Our DFT code, r²SCAN DFPT permittivity and Born charges with their ground state (12 atoms, 5×5×5 k-mesh, further k-points of its own for the field's response): 12 s on 16 vCPUs (AMD EPYC).", "Our DFT code, RPA@r²SCAN dielectric matrix at one q-point with its ground state (12 atoms, 4 k-points, 759 empty bands, 150 eV screening cutoff): 11 s on 16 vCPUs (Intel Xeon).", "Our DFT code, DD-RSH-CAM single point (12 atoms, 54 k-points): 27 s on 16 vCPUs (Intel Xeon).", "Our DFT code, DD-RSH-CAM's screened stand-in single point with band energies (12 atoms, 54 k-points, bands at 5 k-points): 51 s on 16 vCPUs (AMD EPYC).", "Our DFT code, r²SCAN single point (12 atoms, 54 k-points): 9 s on 4 vCPUs (Intel Xeon).", "Our DFT code, HSE06 single point with band energies (12 atoms, 54 k-points, bands at 5 k-points): 49 s on 16 vCPUs (AMD EPYC).", "Our DFT code, r²SCAN single point with band energies (12 atoms, 5×5×5 k-mesh, bands at 4 k-points): 8 s on 4 vCPUs (Intel Xeon).", "Our DFT code, r²SCAN DFPT Γ-point phonons, permittivity and Born charges with their ground state (12 atoms, 5×5×5 k-mesh, further k-points of its own for the field's response): 25 s on 16 vCPUs (AMD EPYC).", "pydefect, finite-size charge corrections, 12 runs: 2 s each on 4 vCPUs, summing to 24 s.", "Its runs, timed or not, include those on the perfect crystal, and the semilocal search for the defect's structures."]}}